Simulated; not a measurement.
{"formula": "ZrRh3", "space_group": "Pm-3m", "property": "the elastic constants, and the bulk, shear and Young's moduli", "method": {"name": "small strains, starting from the crystal as relaxed in PBE", "program": "our DFT code", "run_in": "PBE", "as_run": ["Our DFT code strained the relaxed crystal, in PBE."], "in_general": "The cell is strained slightly along each independent direction, its atoms are relaxed, and the elastic constants are read from the stresses, in the ground state's own method and magnetic order. The moduli are Hill's means for a dense polycrystal at 0 K. They say how a perfect crystal gives at first, and nothing of when it yields or breaks. Our DFT code, VASP or ABINIT gives the forces and stresses, and our own scripts fit the constants to them. Outside our DFT code they also relax the atoms, and they correct VASP's stress for its cutoff."}, "notes": ["Our DFT code strained the relaxed crystal, in PBE."], "structure": {"cell": {"a": 3.955}, "sites": [["Zr", "1a", 0, 0, 0], ["Rh", "3c", 0, 0.5, 0.5]], "relaxed_in": "PBE", "starting_structure": "a measured one from the Crystallography Open Database"}, "values": {"bulk_modulus_in_GPa": 212, "shear_modulus_in_GPa": 113, "Young's_modulus_in_GPa": 287}, "notes_on_the_results": {"notes": ["Elastic constants in GPa (atoms relaxed under strains of about 2%): C₁₁ = 318, C₁₂ = 160, C₄₄ = 143.", "A polycrystal, by Hill's mean: bulk modulus 212 GPa, shear modulus 113 GPa, Young's modulus 287 GPa, Poisson's ratio 0.27."]}, "run_times": {"this_calculation": ["Our DFT code, PBE relaxation in a fixed cell for the elastic constants, 2 runs (4 atoms, 19×19×19 k-mesh, 1 step): 6 to 8 s each on 16 vCPUs (AMD EPYC)."]}}